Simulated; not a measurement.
{"formula": "Ba2PdCuBi2", "space_group": "P-6m2", "property": "Bader charges", "method": {"name": "r²SCAN+rVV10, with Bader's analysis of the density", "program": "our DFT code", "known_error": "In our tests on over 100 crystals, our DFT code's and VASP's mean charges of an element differed by 0.01 e in the median, and by about 0.3 e at most, in perchlorates, where our DFT code's match a calculation with all the electrons."}, "notes": ["Sites are numbered by element in the order of the structure's list, and are given only where an element's atoms differ by 0.05 e or more.", "A Bader charge is not an oxidation state: in a salt it's usually smaller, and in an alloy it also counts how the atoms share the space.", "Our own script averages the atoms' charges, and gives any maximum of the density on a bond between two like atoms of a non-metal or metalloid to those atoms.", "Electrons between the atoms, as in an electride, count as an atom's unless the density has a maximum there.", "The values leave out spin–orbit coupling."], "structure": {"cell": {"a": 4.685, "c": 9.732}, "sites": [["Ba", "2g", 0, 0, 0.2456], ["Pd", "1c", "1/3", "2/3", 0], ["Cu", "1f", "2/3", "1/3", 0.5], ["Bi", "1d", "1/3", "2/3", 0.5], ["Bi", "1e", "2/3", "1/3", 0]], "relaxed_in": "r²SCAN+rVV10", "starting_structure": "a calculated one from the Open Quantum Materials Database"}, "values": {"mean_charges_e": {"Ba": 1.3, "Pd": -0.74, "Cu": -0.25, "Bi": -0.81}, "charges_of_unlike_sites_e": {"Bi1": -0.97, "Bi2": -0.65}, "mean_basin_volumes_Å3": {"Ba": 28.7, "Pd": 27.5, "Cu": 22.4, "Bi": 38.8}}, "ground_state": {"method": "r²SCAN+rVV10", "program": "our DFT code", "energy_above_hull_meV_per_atom": 44, "magnetic_order": "none"}, "notes_on_the_results": {"notes": ["The remaining notes are on the crystal's structure and ground state.", "Spin–orbit coupling takes the ground state's density of states at the Fermi level from 0.25 to 0.33 per eV per atom."]}, "run_times": {"this_property": ["Our DFT code, r²SCAN+rVV10 single point with Bader charges (6 atoms, 605 k-points): 28 s on 4 vCPUs (AMD EPYC)."]}}